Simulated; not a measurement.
{"formula": "MgCN2", "space_group": "P6_3/mmc", "property": "relaxed structure and formation energy", "method": {"name": "r²SCAN", "program": "dft", "known_error": "On compounds other than oxides and halides in our tests, it missed measured formation enthalpies by 0.06 eV per atom and volumes by 1.6% on average. Its competing phases and elements may have used one too. Put on one zero, their energies agreed within 0.13 meV per atom in nine of ten, but about one magnetic run in fifty ended in another state."}, "notes": ["A learned potential took the relaxation's first steps, and DFT finished it. No distortion of lower symmetry was looked for, except any that an order of spins or orbitals brings, so the crystal may be unstable against one.", "The hull is built from a list of measured and predicted phases of these elements, in the same method. Most of those were relaxed by a learned potential and then loosely by DFT, which in a few left the potential's cell as it was.", "The formation energy is relative to hcp Mg, graphite and N₂ molecules.", "The gap in r²SCAN is typically 20 to 30% too narrow, by our tests."], "caution": "Some of these results are doubtful; see the notes after them.", "structure": {"cell": {"a": 3.263, "c": 9.421}, "sites": [["Mg", "2a", 0, 0, 0], ["C", "2c", "1/3", "2/3", 0.25], ["N", "4f", "1/3", "2/3", 0.1202]], "relaxed_in": "r²SCAN", "before_relaxation": {"source": "a calculated one from the Alexandria database", "space_group": "P6_3/mmc", "cell": {"a": 3.3, "c": 9.483}, "sites": [["Mg", "2a", 0, 0, 0], ["C", "2c", "1/3", "2/3", 0.25], ["N", "4f", "1/3", "2/3", 0.12]]}}, "values": {"formation_energy_eV_per_atom": -0.753, "energy_above_hull_meV_per_atom": 0, "cohesive_energy_eV_per_atom": 5.48, "band_gap_eV": 4.18, "gap_is_direct": false, "least_direct_gap_eV": 4.58, "density_g_per_cm3": 2.46, "volume_Å3_per_atom": 10.86, "magnetic_order": "none", "dimensions_of_bonding": 3, "is_polar": false, "nearest_neighbours_Å": {"C–N": 1.22, "Mg–N": 2.2}, "neighbours": {"Mg": "6 N at 2.20 Å [MgN₆ octahedron, angles 84 to 96°]", "C": "2 N at 1.22 Å (180° apart)", "N": "1 C at 1.22 Å and 3 Mg at 2.20 Å"}, "shortest_distances_of_other_pairs_Å": {"Mg–Mg": 3.26}, "lowest_mixture_of_other_formulas": [{"formula": "Mg4(CN2)N2", "space_group": "Pnma", "share_of_atoms": 0.562, "formation_energy_eV_per_atom": -0.77, "structure_is_from": "the Materials Project"}, {"formula": "N2", "space_group": "Pa-3", "share_of_atoms": 0.25, "formation_energy_eV_per_atom": -0.016, "structure_is_from": "the Materials Project"}, {"formula": "C", "share_of_atoms": 0.188}], "energy_above_that_mixture_meV_per_atom": -316}, "measured": ["Measured on MgCN2 (R-3m): formation enthalpy -61 kcal/mol (298 K).", "Measured on MgCN2 (R-3m): formation enthalpy -252.3 kJ/mol, or -0.6537 eV/atom.", "Measured on MgCN2 (R-3m): formation enthalpy -61 kcal/mol, or -0.661 eV/atom (298 K)."], "notes_on_the_results": {"notes": ["Through its 6 N, Mg shares edges with 6 Mg. That count leaves out C.", "Another structure of this formula, one from the Materials Project in space group R-3m, lies 1 meV per atom below the crystal, which counts as a tie, and has nearly the same volume.", "No moments survive from a start with parallel spins.", "The band gap is indirect, from Γ to M. The least direct gap lies at M."]}, "run_times": {"relaxation_and_ground_state": ["The learned potential PET-MAD, first guess at the structure, which DFT may not use (8 atoms): 10 s on 4 vCPUs (Intel Xeon).", "r²SCAN single point, 2 runs (8 atoms): 4 s (147 k-points, spin-polarised) and 5 s (576 k-points) on 4 vCPUs (AMD EPYC).", "r²SCAN relaxation (8 atoms, 147 k-points, 5 steps): 5 s on 4 vCPUs (AMD EPYC).", "r²SCAN single point with band energies, 3 runs (8 atoms, 147 k-points): from 3 s (bands at 19 k-points) to 5 s (bands at 87 k-points) on 4 vCPUs (AMD EPYC), summing to 12 s.", "Together these used 2.4 vCPU-minutes."]}}